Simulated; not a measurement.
{"formula": "Mg2Al2Te2S3", "space_group": "P-3m1", "property": "effective masses", "method": {"name": "r²SCAN+rVV10 without spin–orbit coupling or phonons, as the bare bands' conductivity masses, averaged over each edge's carriers at 300 K", "program": "The DFT code and BoltzTraP2 26.3.1", "known_error": "In our tests against HSE06 with spin–orbit coupling, r²SCAN's mean masses were 8% off for the electrons of 12 semiconductors and 13% off for the holes of nine, which were mostly too light."}, "notes": ["A carrier's mass is the harmonic mean over directions.", "The distance to the next band is the least at one k-point, among the states within 0.1 eV of the edge.", "Spin–orbit coupling on its heavy atoms can change the masses markedly.", "Spin–orbit coupling splits a degenerate valence top, and can make the holes' density-of-states mass lighter.", "The remaining notes are on the crystal's structure and ground state.", "The gap in r²SCAN+rVV10 is typically 20 to 30% too narrow, by our tests.", "With spin–orbit coupling a gap in r²SCAN+rVV10 is usually too narrow, so it needn't be nearer the real one than the gap without."], "structure": {"cell": {"a": 3.939, "c": 16.065}, "sites": [["Mg", "2d", "1/3", "2/3", 0.0915], ["Al", "2d", "1/3", "2/3", 0.6945], ["Te", "2d", "1/3", "2/3", 0.3868], ["S", "1a", 0, 0, 0], ["S", "2d", "1/3", "2/3", 0.8296]], "relaxed_in": "r²SCAN+rVV10", "starting_structure": "a calculated one, made by putting other elements into a structure from the Materials Project or the Crystallography Open Database and relaxing it with the learned potential PET-OMat"}, "values": {"electron_mass_mₑ": 0.39, "electron_masses_by_direction_mₑ": {"in the ab plane": 0.29, "along c": 1.2}, "electron_density_of_states_mass_mₑ": 0.97, "effective_density_of_conduction_states_at_300_K_per_cm3": 2.4e+19, "conduction_bottom_at": "M", "distance_to_the_next_conduction_band_eV": 0.08, "hole_mass_mₑ": 0.79, "hole_masses_by_direction_mₑ": {"in the ab plane": 0.55, "along c": 6.9}, "hole_density_of_states_mass_mₑ": 1.6, "effective_density_of_valence_states_at_300_K_per_cm3": 5e+19, "valence_top_at": "Γ", "distance_to_the_next_valence_band_eV": 0.0}, "ground_state": {"method": "r²SCAN+rVV10", "program": "dft", "energy_above_hull_meV_per_atom": 34, "magnetic_order": "none"}, "notes_on_the_results": {"notes": ["Two bands meet at the valence top."]}, "run_times": {"this_property": ["r²SCAN+rVV10 single point with band energies (9 atoms, 72 k-points, bands at 38 k-points): 10 s on 4 vCPUs (AMD EPYC).", "r²SCAN+rVV10 single point with band energies, 5 runs (9 atoms, 72 k-points): from 7 s (bands at 248 k-points) to 14 s (bands at 320 k-points) on 16 vCPUs (AMD EPYC), summing to 48 s.", "BoltzTraP2, band interpolation and Boltzmann transport (9 atoms, 10 bands, 629 irreducible k-points): 50 s on 4 vCPUs (AMD EPYC).", "Together these used 17 vCPU-minutes."]}}